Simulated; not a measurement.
{"step": "Zn(C2H5)2* + WCl5* → Zn(C2H5)2Cl* + WCl4*", "face": "W(110)", "about": "Part of a network of reactions for the thermal atomic layer deposition of W on itself. The slab was cut from the crystal at rev-vdW-DF2's lattice (a = 3.172 Å), and is 6.7 Å thick, with its lowest 50% of atoms held. In rev-vdW-DF2's tests of this slab with Cl, CO and an adatom, a finer k-mesh than the energies' moved an energy of adsorption by up to 0.04 eV (2.1%), a wider cell (where the site was the same) by 0.010 eV (0.5%), and more held layers by 0.02 eV (0.8%), where the percentages are of those energies' mean size.", "method": "Plane-wave PAW DFT in our DFT code. rev-vdW-DF2 made the structures and vibrations, from starts that learned potentials proposed, and r²SCAN+rVV10, optB88-vdW and RPBE are single points on those structures. optB88-vdW is close kin to rev-vdW-DF2, so their agreement shows little, and RPBE has no dispersion, so it binds large fragments too weakly. A star marks what is adsorbed. Each fragment is alone in its cell on a clean face, where a film that grows is crowded and rough. Energies are electronic, with no zero-point energy unless they say so. The slab is W100, with its lowest 50 atoms held, in a cell of 1.78 nm² by 25 Å, with a dipole correction. Its k-mesh is 2×2 shifted for structures and 3×3 shifted for energies, which are extrapolated from a Gaussian smearing of 0.2 eV. Each energy had a search for lower electronic states. rev-vdW-DF2's also tested for a magnet, and the other methods have spin only where it found one. Wavenumbers are with the slab held still, so by the reduced mass the stretch of a bond to one of its atoms is too low, by up to about half where that atom is much the lighter. Reactants and products are each at their lowest found, and apart, from runs that aren't among those timed here. For a metal complex that any cycle doses, a whole silane, H2, O2, O3 and N2O, that is only among the forms in which it lands from the gas. Atoms count as bonded within 1.22 times the sum of their covalent radii plus 0.1 Å, and hollows of different stacking aren't told apart.", "search": "The learned potential PET-MAD began 36 scans and 80 guesses with the bonds half made, and refined the lowest. Another learned potential climbed from 32 copies of the lowest tops. DFT tried 2 of the lowest paths, and a lower one may exist. Moves between sites and conformers are taken to be faster than the step. One calculator jumped between all these structures, which is the likely cause of any warning on its trajectory's energy.", "known_errors": ["Against 15 barriers of small molecules on Ru, Rh, Ir and NiAl, derived from measurements (three are those of functionals that match molecular beams, one of them RPBE), the mean absolute error was 0.41 eV (46% of the mean size) in rev-vdW-DF2, 0.50 (55%) in r²SCAN+rVV10, 0.35 (39%) in optB88-vdW and 0.16 (18%) in RPBE. On average rev-vdW-DF2 put the 7 from the gas 0.56 eV (77%) too low, the 5 splittings on the surface 0.29 eV (31%) too low and the 3 recombinations 0.28 eV (22%) too high. In rev-vdW-DF2, 29 differences between them of over 0.2 eV (0.87 on average) were 58% off, and 86% had the right sign. So rev-vdW-DF2 missed our pass mark (0.2 eV and 25%, with differences under 50% off and 85% right in sign). RPBE met it. Trends between faces are barely tested. No measured case had a halogen, a precursor or a large ligand, or was on Mo or a silicide.", "In all 26 whole reactions that were checked against tabulated enthalpies (of metal halides, carbonyls and RuO₄), all four methods put the way from the gaseous precursor to the film too far uphill, by a mean 1.6 to 1.9 eV a molecule (47% to 57% of the mean size). Their spread doesn't show this error, and how it's shared among the steps is unknown.", "A random 162 steps were searched again on PET-MAD alone, about three times as hard and from another seed. In rev-vdW-DF2 its top was over 0.1 eV lower (about 14% of a typical barrier) in 24, and that much higher in 11. Only 10 of the lower ones were converged saddles that lead to the products, and those were at most 0.5 eV lower.", "As a test of the program alone, VASP made r²SCAN+rVV10 single points on the same structures for 1099 steps of smaller fragments without spin. Its barriers differed from our DFT code's by a mean 0.004 eV (0.6% of their mean size), and by at most 0.03."], "outcome": "On the lowest proposed path DFT couldn't converge this step's saddle, so the barrier is only an estimate, which may be too high or too low. The top is no stationary point: DFT relaxed it with its reacting coordinates held where PET-MAD's path was highest, and with springs on any other bond within the adsorbate that was about to part. ", "reaction_energy_eV": {"rev-vdW-DF2": 0.81, "r²SCAN+rVV10": 0.99, "optB88-vdW": 0.72, "RPBE": 0.49, "range": "0.50 eV, 66% of their mean size (0.27 eV without RPBE)", "signs": "agree"}, "in_rev-vdW-DF2": {"apart": {"Zn(C2H5)2*": "Zn to 4 W; C to 1 W", "WCl5*": "W to 4 W; Cl to 1 W (×2); Cl to 2 W (×2)", "WCl4*": "W to 4 W; Cl to 1 W (×3); Cl to 2 W", "Zn(C2H5)2Cl*": "C to 1 W; Cl to 1 W"}, "at_the_top": {"bonds_to_the_slab_Å": {"Zn1–W(s)": [2.67, 2.73, 3.15], "W16–W(s)": [2.65, 2.78, 2.96, 3.14], "Cl17–W(s)": [2.46], "Cl18–W(s)": [2.55, 2.61], "Cl19–W(s)": [2.5], "Cl21–W(s)": [2.43]}, "own_bonds_Å": {"Zn1–C2": 2.1, "C2–C5": 1.53, "Zn1–C9": 2.0, "C9–C12": 1.53, "W16–Cl17": 2.44, "W16–Cl18": 2.53, "W16–Cl19": 2.42, "W16–Cl20": 2.4, "W16–Cl21": 2.47}, "bader_charge_e": -1.61, "bader_charges_e": {"Zn1": 0.46, "C2": -0.31, "C5": 0.03, "C9": -0.25, "C12": 0.03, "W16": 1.2, "Cl18": -0.56, "Cl19": -0.52, "Cl20": -0.56}, "work_function_eV": {"clean": 5.04, "with_it": 5.16}, "d_band_centre_of_the_bonded_atoms_when_clean_eV": 0.01, "largest_move_of_a_slab_atom_Å": 0.14, "wavenumbers_cm-1": "27 44 49 58 60 78 86 89 97 101 113 117 121 122 127 138 142 170 173 197 204 214 223 225 227 236 260 275 276 284 308 369 473 547 619 851 889 905 925 947 975 1072 1102 1182 1199 1308 1352 1360 1401 1431 1435 1441 1442 2630 2911 2924 2937 2940 2961 2980 2987 3017 3019"}}, "notes": ["Whatever has over nine atoms other than H is in a wider cell than the rest. Each energy is taken against its own cell's clean slab.", "In rev-vdW-DF2, r²SCAN+rVV10, optB88-vdW the top lies below the reactants or the products, so the barrier is only the rise to the higher of those."], "run_times": ["a search for a fragment's poses with the learned potential PET-MAD (115 atoms): 1,599 s on 16 vCPUs (AMD EPYC).", "a search for a step's saddles with the learned potential PET-MAD (121 atoms): 4,157 s on 16 vCPUs (AMD EPYC).", "rev-vdW-DF2 search for a saddle and its ends in our DFT code, with the learned potential PET-MAD choosing the steps (121 atoms): 11,747 s on 16 vCPUs (Intel Xeon).", "rev-vdW-DF2 relaxation of a slab in our DFT code (100 atoms): 89 s on 16 vCPUs (AMD EPYC).", "rev-vdW-DF2 single point on a slab in our DFT code, with a search for lower electronic states, 3 runs (100 to 121 atoms): 66 to 1,211 s each on 16 vCPUs (AMD EPYC, Intel Xeon).", "r²SCAN+rVV10 single point on a slab in our DFT code, with a search for lower electronic states, 2 runs (100 to 121 atoms): 385 to 559 s each on 16 vCPUs (AMD EPYC, Intel Xeon).", "optB88-vdW single point on a slab in our DFT code, with a search for lower electronic states, 2 runs (100 to 121 atoms): 129 to 130 s each on 16 vCPUs (AMD EPYC).", "RPBE single point on a slab in our DFT code, with a search for lower electronic states, 2 runs (100 to 121 atoms): 159 to 168 s each on 16 vCPUs (Intel Xeon).", "searches for saddles and their ends with a learned potential, and not DFT (121 atoms): 44 s on one shared H100.", "rev-vdW-DF2 force constants of an adsorbate by finite differences in our DFT code, 4 runs (121 atoms): 1,909 to 4,496 s each on 16 vCPUs (Intel Xeon)."]}